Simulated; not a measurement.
{"formula": "Ta2NbZn", "space_group": "P2_1/m", "property": "electric field gradients and quadrupole couplings", "method": {"name": "r²SCAN", "program": "dft", "known_error": "In our tests on 74 crystals, 83 quadrupole couplings of various elements lay typically 10% from the measured ones, and within 25% four times in five, though small ones can be far off."}, "notes": ["The gradients are for atoms at rest. Vzz is the tensor's principal value of largest size. A coupling is the size of eQVzz/h, for the isotope's tabulated quadrupole moment Q (Stone, IAEA, INDC(NDS)-0833, 2021). A site's number counts its element's sites in the structure's order.", "Spin–orbit coupling is left out, which can move the gradients at and beside Ta. In our tests it moved some heavy elements' by next to nothing, and Bi's in Bi₂Se₃ by over half."], "caution": "Some of these results are doubtful; see the notes after them.", "structure": {"cell": {"a": 2.847, "b": 4.629, "c": 10.458, "beta": 97}, "sites": [["Ta", "2e", 0.0681, 0.25, 0.1904], ["Ta", "2e", 0.6313, 0.25, 0.9294], ["Nb", "2e", 0.1405, 0.25, 0.671], ["Zn", "2e", 0.518, 0.25, 0.4325]], "relaxed_in": "r²SCAN", "starting_structure": "a calculated one from the Alexandria database"}, "values": {"sites": {"Ta1": {"Vzz_1e21_V_per_m2": 13.7, "asymmetry": 0.04, "isotope": "181Ta", "quadrupole_coupling_size_MHz": 1054, "highest_NQR_line_MHz": 226}, "Ta2": {"Vzz_1e21_V_per_m2": -2.23, "asymmetry": 0.0, "isotope": "181Ta", "quadrupole_coupling_size_MHz": 171, "highest_NQR_line_MHz": 36.6}, "Nb": {"Vzz_1e21_V_per_m2": -4.49, "asymmetry": 0.19, "Vzz_axis": "along a (towards a neighbouring Nb)", "isotope": "93Nb", "quadrupole_coupling_size_MHz": 34.8, "highest_NQR_line_MHz": 5.77}, "Zn": {"Vzz_1e21_V_per_m2": -2.4, "asymmetry": 0.94, "isotope": "67Zn", "quadrupole_coupling_size_MHz": 7.08, "highest_NQR_line_MHz": 1.89}}}, "ground_state": {"method": "r²SCAN", "program": "dft", "energy_above_hull_meV_per_atom": 72, "magnetic_order": "none"}, "notes_on_the_results": {"notes": ["By Löwdin's projections, Nb's d orbitals hold 4.65 electrons, and dxy + dx²−y² − (dxz + dyz)/2 − dz² is −0.06, with z along the axis of Vzz. These counts move charge from anions to cations, so they compare only between sites with like neighbours, and to about 0.03 electron. A positive imbalance makes Vzz more positive, but uneven p orbitals, which aren't counted, often outweigh it.", "At Ta1, Ta2 and Zn, a coarser mesh of k-points may change the gradient by up to a quarter, or by 0.04 × 10²¹ V/m² where it is small.", "Where the asymmetry is near 1, Vzz's sign and axis say little."]}, "run_times": {"this_property": ["r²SCAN single point with electric field gradients, 2 runs (8 atoms): 16 s (1,320 k-points) and 30 s (2,904 k-points) on 16 vCPUs (AMD EPYC).", "r²SCAN single point (8 atoms, 704 k-points): 17 s on 16 vCPUs (AMD EPYC).", "Together these used 17 vCPU-minutes."]}}